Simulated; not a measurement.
{"formula": "La3Si2", "space_group": "P4/mbm", "property": "relaxed structure and ground state", "method": {"name": "PBE0", "program": "dft", "in_general": "The crystal is relaxed with density functional theory in a plane-wave PAW code, using PBE0, a hybrid functional with a quarter of exact exchange, with spin. DFT starts from a learned potential's guess (PET-MAD or PET-OMat) where that lies near the starting structure, and from the starting structure too where the guess goes far. A few collinear magnetic orders are tried wherever a moment survives, and the relaxation keeps the starting symmetry unless such an order lowers it. All this is at 0 K, for perfectly ordered crystals, without zero-point energy, spin–orbit coupling, a Hubbard U or long-range dispersion forces. Here r²SCAN relaxes each crystal first and searches its magnetic orders. PBE0 then relaxes it again on a coarser k-mesh, and its energy is corrected to the usual mesh by the change that r²SCAN shows between the two. In HSE06, where we tested it, that leaves an error of about 2 meV per atom in an insulator, and up to 20 in a metal. Where both functionals give a crystal no moments and a gap of over 0.15 eV, and r²SCAN shows that the coarser mesh displaces its structure, that is corrected in the same way."}, "notes": ["PBE0 began from r²SCAN's result, and ran on a coarser k-mesh. Its energy is corrected to the usual mesh by the change that r²SCAN shows between the two, which in a metal leaves it uncertain by 5 to 20 meV per atom."], "structure": {"cell": {"a": 7.931, "c": 4.489}, "sites": [["La", "2a", 0, 0, 0], ["La", "4h", 0.1758, 0.6758, 0.5], ["Si", "4g", 0.3915, 0.8915, 0]], "relaxed_in": "PBE0", "starting_structure": "a calculated one from the Materials Project", "before_relaxation": {"space_group": "P4/mbm", "cell": {"a": 7.956, "c": 4.459}, "sites": [["La", "2a", 0, 0, 0], ["La", "4h", 0.1759, 0.6759, 0.5], ["Si", "4g", 0.391, 0.891, 0]]}}, "values": {"volume_Å3_per_atom": 28.23, "density_g_per_cm3": 5.56, "formation_energy_eV_per_atom": -0.728, "band_gap_eV": 0.0, "magnetic_order": "none"}, "notes_on_the_results": {"notes": ["Relaxed La₃Si₂: space group P4/mbm, 10 atoms in the primitive cell, 28.23 Å³ per atom, 5.56 g/cm³", "Neighbours: La1 has 4 Si at 3.22 Å and 8 La at 3.69 Å. La2 has 6 Si (4 at 3.23 and 2 at 3.30 Å) and 5 La (4 at 3.69 and 1 at 3.94 Å). Si has 1 Si at 2.43 Å and 8 La (2 at 3.22, 4 at 3.23 and 2 at 3.30 Å).", "Formation energy: −0.728 eV per atom, from double hcp La (space group P6_3/mmc) and Si (space group Fd-3m).", "Magnetism: no moments. r²SCAN gives moments, which didn't survive in PBE0. Weak ones can be lost as a run starts, so that isn't certain.", "r²SCAN had relaxed the crystal to 28.28 Å³ per atom.", "Band gap (PBE0): none, so it is a metal."]}, "run_times": {"this_calculation": ["r²SCAN single point, 9 runs (10 atoms): from 6 s (54 k-points) to 49 s (128 k-points, spin-polarised, light settings) on 4 vCPUs, summing to 2.7 min.", "r²SCAN single point, 6 runs (spin-polarised): from 12 s (20 atoms, 64 k-points, light settings) to 29 s (10 atoms, 128 k-points, light settings) on 16 vCPUs, summing to 2.1 min.", "r²SCAN relaxation, 3 runs (10 atoms): from 9 s (160 k-points, 4 steps) to 19 s (160 k-points, spin-polarised, 5 steps) on 16 vCPUs, summing to 40 s.", "PBE0 single point, 3 runs (10 atoms, 54 k-points): from 2.0 min to 5.3 min (spin-polarised) on 16 vCPUs, summing to 10 min.", "PBE0 relaxation (10 atoms, 54 k-points, 4 steps): 2.5 min on 16 vCPUs (AMD EPYC).", "Together these used 4.3 vCPU-hours."]}}